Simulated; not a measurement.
{"formula": "CeNi(BO3)2", "space_group": "R-3", "property": "effective masses", "method": {"name": "r²SCAN+U without spin–orbit coupling or phonons, as the bare bands' conductivity masses, averaged over each edge's carriers at 300 K", "program": "The DFT code and BoltzTraP2 26.3.1"}, "notes": ["A carrier's mass is the harmonic mean over directions.", "The distance to the next band is the least at one k-point, among the states within 0.1 eV of the edge.", "The masses are averaged over magnetic domains.", "The moments are held in their order, which a real crystal may have lost at 300 K. Another order, even of nearly the same energy, can halve or double a heavy mass.", "Values are capped at 50 mₑ. A heavier mass is only rough, and the interpolation's noise can make it far too light.", "These masses can depend strongly on the U, and with the same U two codes differed by a quarter in one of our tests. Real carriers in such a crystal may hop as small polarons, which are left out.", "The remaining notes are on the crystal's structure and ground state.", "In our tests on oxides of divalent Mn or Ni, the gap in r²SCAN with a U was mostly too narrow, by up to 1.8 eV.", "r²SCAN+U can choose the wrong magnetic order, or give one to a crystal that really has none."], "caution": "Some of these results are doubtful; see the notes after them.", "structure": {"cell": {"a": 4.828, "c": 15.783}, "sites": [["Ce", "3a", 0, 0, 0], ["Ni", "3b", 0, 0, 0.5], ["B", "6c", 0, 0, 0.2421], ["O", "18f", 0.0213, 0.2949, 0.2451]], "relaxed_in": "r²SCAN+U (U = 1 eV on Ce and 2.4 eV on Ni)", "starting_structure": "a calculated one from the Alexandria database"}, "values": {"electron_mass_mₑ": "over 50", "electron_masses_by_direction_mₑ": {"in the ab plane": "over 50", "along c": "over 50"}, "electron_density_of_states_mass_mₑ": 48, "effective_density_of_conduction_states_at_300_K_per_cm3": 8.4e+21, "distance_to_the_next_conduction_band_of_its_spin_eV": 0.01, "hole_mass_mₑ": 5.3, "hole_masses_by_direction_mₑ": {"in the ab plane": 4.4, "along c": 9.3}, "hole_density_of_states_mass_mₑ": 7.0, "effective_density_of_valence_states_at_300_K_per_cm3": 4.6e+20, "distance_to_the_next_valence_band_of_its_spin_eV": 0.01}, "ground_state": {"method": "r²SCAN+U", "program": "dft", "energy_above_hull_meV_per_atom": 28, "magnetic_order": "antiferromagnetic"}, "notes_on_the_results": {"notes": ["Electrons: 180 mₑ in the ab plane and 2300 along c, with a harmonic mean of 260. Their density-of-states mass, with all bands and valleys, is 48.2 mₑ. At the edge's own wavevector, the next band of its spin lies 0.01 eV higher. Among the states within 0.1 eV of the edge, that vertical distance is no smaller.", "HSE06 puts a band edge in another valley, so the masses may differ from these.", "The gap of these bands, 1.66 eV, is well under HSE06's, 2.96, but HSE06 can overstate the gaps of such compounds, so either may be the nearer.", "The conduction band may be cerium's 4f, which r²SCAN misplaces.", "The magnetic cell is twice as large as the crystal's primitive cell. That folds the bands, so the next band can be the same one, brought from another wavevector."], "on_the_method": {"known_error": "We have no test on magnets or on bands as narrow as its electrons' and holes', whose masses depend strongly on the functional and the U, and whose real carriers often hop as small polarons."}}, "run_times": {"this_property": ["r²SCAN+U single point with band energies, 5 runs (20 atoms, 216 k-points, spin-polarised): from 52 s (bands at 68 k-points) to 2.4 min (bands at 320 k-points) on 16 vCPUs, summing to 6.5 min.", "BoltzTraP2, band interpolation and Boltzmann transport (20 atoms, 32 bands, 470 irreducible k-points): 22 s on 4 vCPUs (AMD EPYC).", "Together these used 1.7 vCPU-hours."]}}